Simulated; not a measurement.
{"material": "amorphous Zn₀.₉Al₀.₁O₁.₀₅ on GaN", "family": "amorphous insulators on GaN and silicon carbide", "design": {"channel": "GaN", "host": "Zn", "guest": "Al", "share": 0.1, "nitrogen": 0}, "what": "one cell of amorphous Zn₀.₉Al₀.₁O₁.₀₅", "formula": "Al6Zn58O67", "method": "Quenched from the melt with the learned potential PET-MAD, which also gave the vibrations, and relaxed with its cell in r²SCAN (our DFT code). The gap with vibrations is from one snapshot, so its difference from the gap at rest is noisy. A gap is at Γ. It passes over one filled level for every 20 anions, and up to as many empty ones that are spread over fewer than ten atoms. The optical permittivity is from r²SCAN in VASP.", "check_against_measurements": {"summary": "Barriers for holes were compared with 18 photoemission values from three groups, mostly of simple oxides on GaN. A change of insulator within one group's values was 0.63 eV off, against 1.03 eV for predicting no change, but among the metal oxides alone it was hardly better than predicting no change. Barriers for electrons failed the same check (1.6 eV off, no better than no change), and oxynitrides, the interface's own dipole and the other properties are unchecked.", "properties": {"barrier for holes": {"bar": "missed, with an error in a change of 0.63 eV, where 0.5 was allowed and predicting no change gives 1.03", "least_change_taken_as_resolved": "0.65 eV"}}, "failed": {"barrier for electrons": "an error in a change of 1.63 eV, against a bar of 0.50 and 1.60 for predicting no change"}}, "known_limit": "Against 12 measured cases on GaN and SiC, ten of this method's conduction edges were within about 0.8 eV, as often high as low. MgO's was about 3 eV too low, and that of an oxide of Al and Ti 1.5 eV too high. So a change in the barrier for electrons between insulators was no better than predicting none.", "caveats": ["By our own rule, a cell is partly crystallised if its cations' strongest Bragg peak is over half a perfect crystal's. Glassy ones have 0.15 to 0.4 of it, and some lie between.", "The hybrid's gaps of these glasses can miss those of real films by about 2 eV either way. Silica's is 9.9 eV against a measured 8.9 (Afanas'ev and Stesmans, 2000), and MgO's barriers on GaN are 2.3 eV for holes and 0.1 for electrons, against a measured 1.2 and 2.8 (Supardan and colleagues, 2019)."], "quench_ps": 15.6, "partly_crystallised": false, "density_g_cm3": 5.095, "optical_permittivity_zz": 3.671, "gap_ev": {"r2scan": 1.499, "hse06": 2.725, "dielectric_dependent_pbe0": 3.667, "dielectric_dependent_pbe0_with_vibrations": 3.524}, "cations": {"Al": {"anions_around": 4.167, "median_bond_angstrom": 1.766}, "Zn": {"anions_around": 3.914, "median_bond_angstrom": 1.974}}, "largest_force_left_ev_angstrom": 0.027, "structure_from_learned_potential": {"lattice_angstrom": [[11.792, 0.0, 0.0], [0.0, 11.792, 0.0], [0.0, 0.0, 11.792]], "sites_fractional": [["Zn", 0.1556, 0.3195, 0.9281], ["O", 0.2245, 0.3103, 0.5512], ["O", 0.7885, 0.1234, 0.0558], ["Zn", 0.0253, 0.8841, 0.1794], ["Zn", 0.5042, 0.2418, 0.3685], ["Zn", 0.032, 0.1345, 0.7657], ["O", 0.3717, 0.5855, 0.894], ["O", 0.1587, 0.3318, 0.2773], ["Zn", 0.2425, 0.3857, 0.4031], ["O", 0.9236, 0.7811, 0.2822], ["Al", 0.3956, 0.6083, 0.3374], ["Zn", 0.4048, 0.0403, 0.4751], ["O", 0.9723, 0.7299, 0.6869], ["Al", 0.9906, 0.7056, 0.8301], ["Zn", 0.6308, 0.2087, 0.5799], ["O", 0.6132, 0.5545, 0.7877], ["Zn", 0.6055, 0.9203, 0.5948], ["Zn", 0.7805, 0.7208, 0.0111], ["O", 0.0157, 0.9035, 0.5109], ["Zn", 0.5975, 0.6581, 0.6709], ["Zn", 0.5558, 0.1681, 0.7875], ["Zn", 0.9146, 0.4827, 0.9498], ["O", 0.5596, 0.2029, 0.9502], ["Zn", 0.1098, 0.3761, 0.6601], ["O", 0.5322, 0.4583, 0.0232], ["O", 0.6393, 0.6056, 0.5237], ["Zn", 0.1384, 0.8146, 0.0028], ["O", 0.4251, 0.7278, 0.4223], ["O", 0.3124, 0.6261, 0.2169], ["O", 0.7381, 0.9669, 0.8685], ["O", 0.3298, 0.5164, 0.4422], ["O", 0.2677, 0.0923, 0.3983], ["O", 0.7722, 0.5026, 0.3133], ["O", 0.9312, 0.0054, 0.7578], ["O", 0.6244, 0.3648, 0.4895], ["Zn", 0.9215, 0.8801, 0.6466], ["O", 0.2069, 0.4163, 0.7951], ["Zn", 0.2941, 0.0567, 0.7603], ["Zn", 0.3469, 0.7832, 0.1614], ["Zn", 0.2139, 0.6085, 0.545], ["Zn", 0.8983, 0.9427, 0.9184], ["O", 0.5211, 0.5292, 0.3145], ["Al", 0.7903, 0.8488, 0.2685], ["Zn", 0.391, 0.2022, 0.944], ["O", 0.5218, 0.9509, 0.9688], ["O", 0.0541, 0.1904, 0.9295], ["O", 0.0287, 0.5427, 0.2696], ["O", 0.5546, 0.9677, 0.4445], ["O", 0.6261, 0.7345, 0.9525], ["Zn", 0.0041, 0.7559, 0.4304], ["O", 0.2985, 0.3177, 0.0194], ["Zn", 0.9239, 0.5095, 0.3931], ["Zn", 0.3843, 0.8074, 0.6513], ["O", 0.7785, 0.1316, 0.5551], ["Zn", 0.3696, 0.2761, 0.6251], ["Zn", 0.1459, 0.0778, 0.0213], ["O", 0.3067, 0.8235, 0.0067], ["O", 0.0914, 0.7358, 0.1374], ["Zn", 0.9589, 0.014, 0.3949], ["O", 0.0179, 0.1608, 0.4439], ["O", 0.6071, 0.0567, 0.6864], ["Zn", 0.5814, 0.413, 0.7311], ["O", 0.5039, 0.7899, 0.2007], ["O", 0.0405, 0.9497, 0.0164], ["Zn", 0.7251, 0.1782, 0.1864], ["O", 0.7633, 0.8663, 0.6001], ["O", 0.303, 0.6644, 0.6757], ["O", 0.0813, 0.5214, 0.591], ["Zn", 0.1561, 0.9469, 0.5714], ["Zn", 0.6568, 0.6132, 0.3368], ["O", 0.7529, 0.8424, 0.1259], ["O", 0.1627, 0.0825, 0.6663], ["Zn", 0.7718, 0.0375, 0.7094], ["Zn", 0.6148, 0.8606, 0.8415], ["O", 0.9032, 0.7761, 0.9211], ["Zn", 0.2875, 0.8194, 0.4089], ["O", 0.8913, 0.3483, 0.4242], ["Zn", 0.7629, 0.734, 0.5081], ["Zn", 0.7026, 0.0544, 0.4237], ["Zn", 0.9496, 0.655, 0.1701], ["Zn", 0.9075, 0.2341, 0.5457], ["Zn", 0.5918, 0.8397, 0.0818], ["Zn", 0.834, 0.3476, 0.759], ["O", 0.1344, 0.7079, 0.8757], ["O", 0.8173, 0.3498, 0.9266], ["O", 0.3912, 0.1934, 0.7664], ["O", 0.4702, 0.1898, 0.5186], ["Zn", 0.6582, 0.0649, 0.9732], ["O", 0.6798, 0.3416, 0.1549], ["O", 0.0759, 0.449, 0.0052], ["O", 0.2325, 0.1134, 0.1544], ["Al", 0.9531, 0.583, 0.6406], ["Zn", 0.5318, 0.4179, 0.1882], ["O", 0.8464, 0.5751, 0.0713], ["Zn", 0.5464, 0.597, 0.9304], ["Zn", 0.3697, 0.4576, 0.9921], ["Zn", 0.9096, 0.2305, 0.0174], ["O", 0.9009, 0.6384, 0.4984], ["Zn", 0.3392, 0.5142, 0.741], ["Zn", 0.7331, 0.4709, 0.5495], ["O", 0.162, 0.7096, 0.4219], ["Zn", 0.001, 0.2656, 0.3165], ["O", 0.8116, 0.983, 0.3295], ["O", 0.6729, 0.2856, 0.7298], ["O", 0.3133, 0.9131, 0.5484], ["O", 0.3432, 0.8932, 0.7958], ["O", 0.6607, 0.1899, 0.3312], ["O", 0.6965, 0.7694, 0.3568], ["O", 0.2815, 0.894, 0.2663], ["O", 0.5446, 0.8058, 0.6986], ["Zn", 0.1367, 0.5408, 0.8778], ["Al", 0.3761, 0.9362, 0.9384], ["Al", 0.2149, 0.0264, 0.2734], ["O", 0.8438, 0.4784, 0.6568], ["Zn", 0.4947, 0.4751, 0.4923], ["O", 0.4417, 0.4269, 0.6475], ["O", 0.0684, 0.0005, 0.2757], ["Zn", 0.0723, 0.4213, 0.1646], ["Zn", 0.5341, 0.8328, 0.3517], ["O", 0.9765, 0.2751, 0.693], ["O", 0.297, 0.0642, 0.9353], ["O", 0.9344, 0.314, 0.1671], ["O", 0.42, 0.3165, 0.2581], ["Zn", 0.2863, 0.2608, 0.1851], ["Zn", 0.7349, 0.3407, 0.3612], ["O", 0.9754, 0.5568, 0.8144], ["Zn", 0.1679, 0.1629, 0.508], ["Zn", 0.1597, 0.6476, 0.2635], ["Zn", 0.2977, 0.7302, 0.8459], ["Zn", 0.655, 0.3375, 0.9869], ["Zn", 0.8135, 0.439, 0.1641]]}, "structure_after_r2scan": {"lattice_angstrom": [[11.561, -0.179, -0.124], [-0.179, 11.982, 0.046], [-0.124, 0.046, 11.83]], "sites_fractional": [["Zn", 0.1497, 0.3186, 0.9258], ["O", 0.23, 0.314, 0.5438], ["O", 0.7846, 0.1271, 0.0643], ["Zn", 0.0319, 0.8819, 0.1831], ["Zn", 0.5069, 0.2531, 0.378], ["Zn", 0.0343, 0.133, 0.7623], ["O", 0.372, 0.5838, 0.8953], ["O", 0.1596, 0.3323, 0.2726], ["Zn", 0.2663, 0.3801, 0.3906], ["O", 0.9249, 0.7801, 0.2884], ["Al", 0.3983, 0.6129, 0.334], ["Zn", 0.4064, 0.0403, 0.479], ["O", 0.9743, 0.7256, 0.6819], ["Al", 0.9891, 0.7019, 0.8258], ["Zn", 0.6298, 0.2046, 0.5817], ["O", 0.6267, 0.5557, 0.799], ["Zn", 0.6064, 0.9161, 0.6014], ["Zn", 0.7807, 0.7191, 0.0091], ["O", 0.0151, 0.9025, 0.508], ["Zn", 0.6047, 0.6589, 0.6825], ["Zn", 0.5576, 0.1648, 0.7888], ["Zn", 0.9114, 0.4844, 0.9492], ["O", 0.5609, 0.2017, 0.9502], ["Zn", 0.1142, 0.3751, 0.6527], ["O", 0.5316, 0.4538, 0.0218], ["O", 0.6316, 0.6013, 0.5328], ["Zn", 0.1369, 0.8097, 0.0017], ["O", 0.4271, 0.7326, 0.4157], ["O", 0.312, 0.6396, 0.2157], ["O", 0.744, 0.9701, 0.8733], ["O", 0.3382, 0.5201, 0.4408], ["O", 0.2645, 0.0862, 0.4009], ["O", 0.7772, 0.5027, 0.312], ["O", 0.9351, 0.0004, 0.7524], ["O", 0.615, 0.3692, 0.4769], ["Zn", 0.9219, 0.8759, 0.645], ["O", 0.2062, 0.4158, 0.795], ["Zn", 0.2947, 0.0546, 0.7594], ["Zn", 0.3448, 0.7973, 0.1663], ["Zn", 0.2166, 0.605, 0.5422], ["Zn", 0.9042, 0.937, 0.915], ["O", 0.522, 0.5448, 0.2923], ["Al", 0.7917, 0.8469, 0.2707], ["Zn", 0.3899, 0.2, 0.943], ["O", 0.5243, 0.9527, 0.9621], ["O", 0.0507, 0.1863, 0.9298], ["O", 0.0287, 0.5422, 0.267], ["O", 0.5551, 0.9689, 0.4539], ["O", 0.6199, 0.7374, 0.9581], ["Zn", 0.0032, 0.7531, 0.4374], ["O", 0.2981, 0.3123, 0.0175], ["Zn", 0.9334, 0.5064, 0.3968], ["Zn", 0.3819, 0.8071, 0.6552], ["O", 0.7768, 0.1309, 0.5589], ["Zn", 0.3724, 0.2783, 0.6286], ["Zn", 0.1466, 0.0751, 0.0208], ["O", 0.3084, 0.8219, 0.0059], ["O", 0.0827, 0.7364, 0.136], ["Zn", 0.9592, 0.0134, 0.3922], ["O", 0.0155, 0.1609, 0.4413], ["O", 0.6069, 0.0512, 0.6934], ["Zn", 0.5946, 0.4164, 0.7411], ["O", 0.4963, 0.8555, 0.2013], ["O", 0.0443, 0.9437, 0.0134], ["Zn", 0.7189, 0.1799, 0.1906], ["O", 0.7605, 0.8541, 0.6014], ["O", 0.305, 0.6606, 0.6764], ["O", 0.0794, 0.5186, 0.5879], ["Zn", 0.1585, 0.9503, 0.569], ["Zn", 0.6659, 0.6124, 0.325], ["O", 0.7585, 0.8328, 0.1275], ["O", 0.1643, 0.0845, 0.6615], ["Zn", 0.7747, 0.0394, 0.7141], ["Zn", 0.6144, 0.8639, 0.8452], ["O", 0.8991, 0.7718, 0.9105], ["Zn", 0.2873, 0.8201, 0.4092], ["O", 0.8931, 0.3469, 0.4214], ["Zn", 0.7585, 0.7266, 0.5081], ["Zn", 0.7026, 0.0544, 0.4247], ["Zn", 0.9401, 0.6549, 0.1771], ["Zn", 0.9085, 0.2342, 0.5425], ["Zn", 0.5942, 0.843, 0.0828], ["Zn", 0.8379, 0.3428, 0.7579], ["O", 0.1347, 0.7037, 0.876], ["O", 0.8163, 0.3481, 0.9253], ["O", 0.3915, 0.1928, 0.7671], ["O", 0.4684, 0.1891, 0.5238], ["Zn", 0.6593, 0.0646, 0.9748], ["O", 0.6745, 0.3411, 0.1614], ["O", 0.0769, 0.4479, 0.0023], ["O", 0.2414, 0.1099, 0.1537], ["Al", 0.952, 0.5784, 0.6401], ["Zn", 0.5272, 0.4202, 0.1888], ["O", 0.8422, 0.5727, 0.0689], ["Zn", 0.5485, 0.5953, 0.9355], ["Zn", 0.3664, 0.4521, 0.985], ["Zn", 0.9087, 0.2306, 0.0186], ["O", 0.8962, 0.6317, 0.4984], ["Zn", 0.3431, 0.5146, 0.7416], ["Zn", 0.7315, 0.4707, 0.5406], ["O", 0.1609, 0.7063, 0.4242], ["Zn", 0.0015, 0.2659, 0.3143], ["O", 0.8056, 0.9794, 0.3307], ["O", 0.6716, 0.2841, 0.7253], ["O", 0.3149, 0.91, 0.5485], ["O", 0.3389, 0.8926, 0.7947], ["O", 0.6576, 0.1889, 0.3348], ["O", 0.6943, 0.766, 0.3555], ["O", 0.2536, 0.8896, 0.2666], ["O", 0.5445, 0.8008, 0.7052], ["Zn", 0.1369, 0.5387, 0.8741], ["Al", 0.3748, 0.9358, 0.9364], ["Al", 0.2092, 0.0281, 0.2729], ["O", 0.8418, 0.4704, 0.653], ["Zn", 0.4949, 0.4863, 0.5058], ["O", 0.4479, 0.4275, 0.6572], ["O", 0.0574, 0.0142, 0.2633], ["Zn", 0.0737, 0.4253, 0.1629], ["Zn", 0.5387, 0.8397, 0.3548], ["O", 0.9792, 0.2727, 0.6924], ["O", 0.296, 0.0604, 0.933], ["O", 0.9324, 0.3159, 0.1657], ["O", 0.4086, 0.3272, 0.2743], ["Zn", 0.2833, 0.2597, 0.1827], ["Zn", 0.7337, 0.3418, 0.3567], ["O", 0.9716, 0.5551, 0.8109], ["Zn", 0.1703, 0.1669, 0.5049], ["Zn", 0.1576, 0.6546, 0.2632], ["Zn", 0.3008, 0.7279, 0.8495], ["Zn", 0.6543, 0.3362, 0.9914], ["Zn", 0.8151, 0.4381, 0.1644]]}, "run_times": ["r²SCAN and HSE06 on the channel's crystal in our DFT code (4 atoms): 11 s on 16 vCPUs (Intel Xeon).", "melt, quench and vibrations of the glass with PET-MAD, 6 runs (131 atoms): 2,830 to 7,394 s each on 4 vCPUs (AMD EPYC).", "r²SCAN relaxation of the glass in our DFT code, 6 runs (131 atoms): 247 to 919 s each on 16 vCPUs (AMD EPYC).", "levels of the glass in our DFT code, once with HSE06 and twice with dielectric-dependent PBE0, 6 runs (131 atoms): 426 to 666 s each on 16 vCPUs (AMD EPYC).", "melt and quench of the insulator on the channel with PET-MAD, 10 runs (331 atoms): 1,377 to 3,104 s each on 16 vCPUs (AMD EPYC).", "r²SCAN relaxation of the stack in our DFT code, 10 runs (421 atoms): 459 to 1,028 s each on 16 vCPUs (AMD EPYC, Intel Xeon)."]}